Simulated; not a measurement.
{"formula": "PbB4O7", "space_group": "Pmn2_1", "property": "point defect", "of": {"defect": "interstitial H"}, "method": {"name": "r²SCAN supercell at one k-point, searched from several starting structures in PBEsol, corrected for its size, and set against HSE06's band edges", "program": "VASP 6.6.1, with our DFT code for the band edges and the permittivity, and pydefect 0.10.1 for the correction", "known_error": "Hydrogen's levels were 0.07 eV from measured ones on average in eight semiconductors, though in wide gaps it came out deep where a shallow state is also seen; formation energies were 0.5 eV off for Schottky and Frenkel pairs, nearly all in halides, and a like calculation of neutral oxygen vacancies was 0.8 eV off."}, "notes": ["Charges from +1 to −1 were calculated, in a supercell of 120 atoms whose images lie 9.6 Å apart. There, at one mean-value k-point, away from Γ, VASP relaxed eleven defect structures with PBEsol, and then, with r²SCAN, the best at each charge that the defect held. A relaxation stops, often at its first step in the second functional, once it is predicted to gain under 4 meV more in the first or 8 meV in the second, and that gain is counted. One that runs out of steps may have up to 50 meV left. The size correction (after Kumagai and Oba) uses a static permittivity of 12 to 22 by axis.", "Only its likeliest places were calculated, so a lower one may have been missed. Only the nearest neighbours are listed, so longer bonds may be left out. In such a compound of Pb, HSE06's gap may be too wide as well as too narrow, and the levels' depths err with it. The edges' error also passes into the formation energies of charged states, and of those with a shallow or localised carrier.", "The remaining notes are on the crystal's structure and ground state.", "The gap in r²SCAN is typically 20 to 30% too narrow, by our tests.", "With spin–orbit coupling a gap in r²SCAN is usually too narrow, so it needn't be nearer the real one than the gap without."], "caution": "Some of these results are doubtful; see the notes after them.", "values": {"host_band_gap_eV": 5.63, "stable_charges": [1, -1], "transition_levels": [{"charges": "+1/-1", "above_valence_band_eV": 4.13, "below_conduction_band_eV": 1.5}], "formation_energy_with_fermi_level_at_valence_band_top_eV": {"+1": -1.51, "-1": 6.74}, "formation_energy_with_fermi_level_in_mid_gap_eV": 1.3, "growth_for_these_energies": {"favours_the_defect": "most", "chemical_potentials_from_elements_at_0_K_eV": {"H": -0.71}, "in_equilibrium_with": ["H₂ gas at 1000 K and 1 bar"]}}, "structure": {"cell": {"a": 10.858, "b": 4.46, "c": 4.249}, "sites": [["Pb", "2a", 0, 0.1962, 0], ["B", "4b", 0.1221, 0.6741, 0.4926], ["B", "4b", 0.2485, 0.8233, 0.9653], ["O", "2a", 0, 0.7641, 0.3852], ["O", "4b", 0.1367, 0.7304, 0.8245], ["O", "4b", 0.1446, 0.3609, 0.419], ["O", "4b", 0.2194, 0.872, 0.3197]], "relaxed_in": "r²SCAN", "starting_structure": "a measured one from the Crystallography Open Database"}, "ground_state": {"method": "r²SCAN", "program": "our DFT code", "energy_above_hull_meV_per_atom": 0, "magnetic_order": "none"}, "notes_on_the_results": {"notes": ["Aligned by the mean electrostatic potential, HSE06's valence-band top lies 0.65 eV below r²SCAN's, and its conduction-band bottom 0.17 eV above r²SCAN's, whose gap is 4.80 eV with the supercell's settings. These values leave out spin–orbit coupling, which narrows the ground state's gap by 0.58 eV. Unless it is said below, a deep level stays put while those edges move, so its depth changes by that edge's shift.", "The level (+1/−1) takes more than one electron at once (negative U), and there the charge 0 lies 0.59 eV higher with its electron self-trapped (and its self-interaction taken out).", "At a charge of +1, it has 1 O at 0.99 Å. At a charge of −1, it has 1 B at 1.20 Å, and one B atom has moved 0.7 Å towards it.", "These further numbers aren't settled. The distortion that traps the electron costs 2.46 eV, so that its light would peak at 2.25 eV.", "With the Fermi level at the valence-band top, the formation energy is 3.20 eV at a charge of 0. By these runs that charge is never stable.", "H₂ is taken as no richer than at 1000 K and 1 bar, and all else is at 0 K. Steam and hydrogen's other gaseous compounds are counted only as solids at 0 K, so in a crystal that hydrogen reduces easily the true formation energy is higher. With the Fermi level less than 1.51 eV above the valence-band top its energy is below zero, so it would form until it had pushed the Fermi level back."]}, "run_times": {"this_property": ["Our DFT code, r²SCAN single point (24 atoms, 60 k-points): 11 s on 4 vCPUs (AMD EPYC).", "Our DFT code, HSE06 single point with band energies (24 atoms, 36 k-points, bands at 3 k-points): 42 s on 16 vCPUs (AMD EPYC).", "Our DFT code, r²SCAN single point with band energies (24 atoms, 147 k-points, bands at 4 k-points): 23 s on 4 vCPUs (Intel Xeon).", "Our DFT code, r²SCAN DFPT Γ-point phonons, permittivity and Born charges with their ground state (24 atoms, 60 k-points, further k-points of its own for the field's response): 50 s on 16 vCPUs (AMD EPYC).", "pydefect, finite-size charge corrections, 17 runs: 1 to 3 s each on 4 vCPUs (AMD EPYC), summing to 28 s.", "Its runs, timed or not, include those on the perfect crystal, and any on an element, but not those behind its hull of competing phases."]}}